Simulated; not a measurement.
{"series": "A molecule parts over two of the surface's atoms (the etchant: HX; the proton's relay: none; the surface: bare RuO₂(110); the earlier steps: 1 × HX on one O; the atoms to which its halves are drawn: Ru and OH)", "what_changes": "the halogen X", "about": "These values are gathered from the members' own records, and the series may have further members that aren't given here. A pair of members is compared in the methods that have both. The methods disagree on it if two put it in opposite orders, each by more than any stated margin, and it's otherwise too close to tell if one is within that margin. Signs are counted likewise. A percentage is null where the mean size is within the margin. Agreement between methods doesn't show that they're right.", "quantities": [{"quantity": "the largest rise on the whole way from the reactants to the products, any desorption included, in eV", "methods_and_checks": ["Plane-wave PAW DFT on slabs in the DFT code, with no zero-point terms. A learned potential proposed the structures, r²SCAN+rVV10 converged them, and any other method is a single point on those. This sort of step hasn't been checked against measurements. Where 17 saddles from the same search were set against experiments, mostly for small molecules on silicon and metals, r²SCAN+rVV10's energy from the gas was off by 0.38 eV on average (70% of their mean size), and too low in 16. In a related check of 14 measured bonds of H, O, Cl and I atoms to metals, r²SCAN+rVV10 overbound by a mean 12% (28% in the four with a halogen), where RPBE erred by 5%. The methods' agreement is therefore also counted without them."], "agreement": {"margin": 0.03, "rev-vdW-DF2 against r²SCAN+rVV10": {"on_each_pair's_order": {"agree": 1, "disagree": 0}, "mean_difference": -0.26, "mean_absolute_difference_as_percent_of_the_mean_size": 10.6}, "RPBE against r²SCAN+rVV10": {"on_each_pair's_order": {"agree": 1, "disagree": 0}, "mean_difference": -1.04, "mean_absolute_difference_as_percent_of_the_mean_size": 42.4}}}, {"quantity": "the reaction energy, in eV"}]}